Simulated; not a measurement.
{"fragment": "SiClF2", "formula": "SiClF2", "face": "C49-TiSi₂(021)", "about": "Part of a network of reactions for the thermal atomic layer deposition of TiSi2 on itself. The slab was cut from the crystal at rev-vdW-DF2's lattice (a = 3.537, b = 13.585, c = 3.572 Å), and is 8.6 Å thick, with its lowest 56% of atoms held and Si outermost. In rev-vdW-DF2 it had the lowest surface energy, by only 0.1%, of 34 endings of 9 low-index faces that aren't polar, each in its smallest cell, at chemical potentials midway between those of the film's equilibria with its two neighbouring solids. In rev-vdW-DF2's tests of this slab with Cl, CO and an adatom, a finer k-mesh than the energies' moved an energy of adsorption by up to 0.010 eV (0.7%), a wider cell (where the site was the same) by 0.01 eV (0.8%), and more held layers by 0.04 eV (3.3%), where the percentages are of those energies' mean size. By rev-vdW-DF2's static energies this ending would take up more Si even at the film's Si-poor limit, so a lone fragment here binds to a face that would probably be partly covered. The solid TiSi2 of a cycle's reactions is the usual form, against which this one's static energy is -0.015 eV an atom in rev-vdW-DF2. The film is taken to be this form of the crystal, though it may grow in another, or be amorphous.", "method": "Plane-wave PAW DFT. rev-vdW-DF2 made the structures and vibrations, from starts that learned potentials proposed, and r²SCAN+rVV10, optB88-vdW and RPBE are single points on those structures. optB88-vdW is close kin to rev-vdW-DF2, so their agreement shows little, and RPBE has no dispersion, so it binds large fragments too weakly. A star marks what is adsorbed. Each fragment is alone in its cell on a clean face, where a film that grows is crowded and rough. Energies are electronic, with no zero-point energy unless they say so. The slab is Ti30Si60, with its lowest 50 atoms held, in a cell of 1.36 nm² by 25 Å, with a dipole correction. Its k-mesh is 2×2 shifted for structures and 3×3 for energies, which are extrapolated from a Gaussian smearing of 0.2 eV. Each energy had a search for lower electronic states. rev-vdW-DF2's also tested for a magnet, and the other methods have spin only where it found one. Free molecules and solids were relaxed in rev-vdW-DF2 too, in cells and meshes of their own, and each method has one cutoff for them and the slab. Atoms count as bonded within 1.22 times the sum of their covalent radii plus 0.1 Å, and hollows of different stacking aren't told apart. Wavenumbers are with the slab held still, so by the reduced mass the stretch of a bond to one of its atoms is too low, by up to about half where that atom is much the lighter.", "search": "The learned potential PET-MAD relaxed 112 starts, which were made by docking it at random sites. It then tried 64 changes to the lowest. Another learned potential relaxed 144 more starts. DFT relaxed 5 of the proposed structures.", "known_errors": ["Against 9 binding energies of H, O and small molecules on Ru, Rh and Ir, derived from measurements, the mean absolute error was 0.33 eV (29% of the mean size) in rev-vdW-DF2, 0.49 (43%) in r²SCAN+rVV10, 0.33 (29%) in optB88-vdW and 0.29 (25%) in RPBE. In rev-vdW-DF2, all of them were too strong. RPBE's error is mostly that of NH₃ and two alkanes, which it binds too weakly or not at all. In rev-vdW-DF2, 7 differences between them of over 0.2 eV (0.61 on average) were 25% off, and 100% had the right sign. So rev-vdW-DF2 missed our pass mark (0.2 eV and 25%, with differences under 50% off and 85% right in sign). Trends between faces are barely tested. No measured case had a halogen, a precursor or a large ligand, or was on Mo or a compound.", "A random 75 early fragments were searched again, about three times as hard and from another seed. In rev-vdW-DF2 that found a state over 0.1 eV lower (3% of a mean formation energy) in 6 of them, by at most 0.8 eV. The larger ones among them had had about 50 to 65 starts on PET-MAD, where later ones have 112."], "first_starts_that_became_something_else_on_PET-MAD": {"SiF2* + Cl*": 24, "SiClF* + F*": 1, "SiF* + Cl* + F*": 1}, "formation_energy_eV": {"reaction": "2 HF(g) + SiH4(g) + HCl(g) → SiClF2* + 3.5 H2(g)", "rev-vdW-DF2": -4.03, "r²SCAN+rVV10": -4.33, "optB88-vdW": -4.2, "RPBE": -3.14, "range": "1.19 eV, 30% of their mean size (0.30 eV without RPBE)", "signs": "agree"}, "in_rev-vdW-DF2": {"bonded": "Si to 1 Si", "bonds_to_the_slab_Å": {"Si2–Si(s)": [2.33]}, "own_bonds_Å": {"F1–Si2": 1.6, "Si2–F3": 1.61, "Si2–Cl4": 2.05}, "bader_charge_e": -0.34, "bader_charges_e": {"F1": -0.85, "Si2": 2.13, "F3": -0.88, "Cl4": -0.74}, "work_function_eV": {"clean": 4.95, "with_it": 5.14}, "largest_move_of_a_slab_atom_Å": 0.22, "wavenumbers_cm-1": "21 33 43 98 130 154 224 269 374 541 799 873", "poses_and_their_eV_above_it_on_the_structures_mesh": [["Si to 1 Si", 0.0], ["Si to 1 Si", 0.04], ["Si to 1 Si and 1 Ti; Cl to 1 Si", 0.44]], "structure_Å": "F1 0.00 0.00 2.52; Si2 1.29 -0.63 1.82; F3 2.45 0.48 1.98; Cl4 1.84 -2.25 2.95; Si(s) 0.91 -1.17 -0.42"}, "run_times": ["a search for a fragment's poses with the learned potential PET-MAD (94 atoms): 521 s on 16 vCPUs (AMD EPYC).", "relaxations with a learned potential, and not DFT (94 atoms): 36 s on one shared H100.", "rev-vdW-DF2 relaxation of a slab, 6 runs (90 to 94 atoms): 52 to 332 s each on 16 vCPUs (AMD EPYC, Intel Xeon).", "rev-vdW-DF2 single point on a slab, with a search for lower electronic states, 3 runs (90 to 94 atoms): 31 to 425 s each on 16 vCPUs (AMD EPYC, Intel Xeon).", "r²SCAN+rVV10 single point on a slab, with a search for lower electronic states, 2 runs (90 to 94 atoms): 119 to 302 s each on 16 vCPUs (AMD EPYC, Intel Xeon).", "optB88-vdW single point on a slab, with a search for lower electronic states, 2 runs (90 to 94 atoms): 33 to 128 s each on 16 vCPUs (AMD EPYC, Intel Xeon).", "RPBE single point on a slab, with a search for lower electronic states, 2 runs (90 to 94 atoms): 44 to 55 s each on 16 vCPUs (AMD EPYC).", "rev-vdW-DF2 force constants of an adsorbate by finite differences in the DFT code (94 atoms): 728 s on 16 vCPUs (Intel Xeon)."]}